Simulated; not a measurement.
{"formula": "MgIn15Sn4", "space_group": "P4/mmm", "property": "optical response and colour of a metal", "method": {"name": "r²SCAN", "program": "dft", "known_error": "In our tests on 21 metals, its reflectance near 633 nm missed the measured one by 4 percentage points in the median, but by 19 to 28 in copper, TiN and AuAl₂, and in an earlier test by 38 in VN."}, "notes": ["The spectrum is that of independent particles, without local fields or spin–orbit coupling. The free electrons' damping isn't calculated, but taken as 0.1 eV. The transitions between bands are smeared by 0.1 eV, and their lifetimes, which would smooth peaks and dips, are left out.", "A reflectance is a flat surface's at normal incidence, and the colour is that of its mirror reflection in daylight. They and ε are means over polarisations. The film is free-standing and has that mean ε, and the sunlight is AM1.5G. The sphere is far smaller than the wavelength, and a value for a range is a mean over photon energy.", "The lowest plasmon is taken as the first energy at which ε₁ rises through zero with an ε₂ under 2, or under 5 if that zero is sharp. The strongest peak of energy loss can lie far higher. Over 8 eV ε₁ often grazes zero, so the plasmon can be many eV wide, and another zero could have counted. Its energy hasn't been tested against measurement.", "The remaining notes are on the crystal's structure and ground state.", "r²SCAN puts grey tin, the reference for Sn, about 0.1 eV per atom too far below white tin, the metal (against the real difference in Mehl et al., arXiv:2010.07168). So a metal's formation energy can be about 0.1 eV too high for each Sn atom, as our fit to measured intermetallics also finds, with a wide scatter. That changes its energy above the hull only where elemental Sn is a competing phase."], "structure": {"cell": {"a": 4.489, "c": 25.995}, "sites": [["Mg", "1a", 0, 0, 0], ["In", "1c", 0.5, 0.5, 0], ["In", "2e", 0, 0.5, 0.5], ["In", "2h", 0.5, 0.5, 0.1892], ["In", "2h", 0.5, 0.5, 0.3947], ["In", "4i", 0, 0.5, 0.0928], ["In", "4i", 0, 0.5, 0.2959], ["Sn", "2g", 0, 0, 0.199], ["Sn", "2g", 0, 0, 0.4012]], "relaxed_in": "r²SCAN", "starting_structure": "a calculated one from the Alexandria database"}, "values": {"unscreened_plasma_energy_of_free_electrons_eV": 7.59, "least_unscreened_plasma_energy_over_polarisations_eV": 6.39, "polarisation_of_plasmon_and_onset": "across c", "lowest_plasmon_eV": 11.54, "interband_onset_eV": null, "reflectance_percent": {"450 nm": 88, "550 nm": 89, "633 nm": 88, "650 nm": 88}, "permittivity_at_633_nm": {"ε1": -41, "ε2": 19}, "interband_ε2": {"0.5 eV": 199, "0.75 eV": 93, "1 eV": 68, "1.25 eV": 49, "1.5 eV": 33, "2 eV": 18, "3 eV": 5.6, "5 eV": 1.1}, "plasmonic_quality_−ε1/ε2_at_633_nm": 2.1, "colour_CIELAB": {"L*": 95, "a*": 0, "b*": 0, "C*": 0}, "sunlight_absorbed_by_an_opaque_piece_percent": 11, "daylight_through_a_10_nm_film_percent": 13, "width_of_hyperbolic_range_eV": 0.0, "absorption_of_a_small_sphere_in_water_um2_per_um3": {"400 to 700 nm": 4.1, "700 to 1350 nm": 1.1}, "mean_interband_ε2_from_800_to_2500_nm": 76}, "ground_state": {"method": "r²SCAN", "program": "dft", "energy_above_hull_meV_per_atom": 69, "magnetic_order": "none"}, "notes_on_the_results": {"notes": ["The free electrons' plasma energy is 7.59 eV (8.1 across c and 6.4 along c). The plasmon is given for light polarised across c, where the crystal conducts best. With the transitions between bands, the lowest plasmon lies at 11.54 eV, where that polarisation's ε₁ rises through zero and ε₂, with the free electrons' part, is 0.11.", "For light polarised across c, the ε₂ of the transitions between bands is already over 1 at 0.3 eV, the lowest energy that is looked at, so no onset is given. A clear window, in which it stays under 1 just above the plasmon, is looked for only where the plasmon lies under 5 eV.", "The absorption of a small sphere of it in water has no strong, clear peak between 0.5 and 5 eV, but rises to 69 μm² per μm³ by 5 eV. The sphere's plasmon needs ε₁ near −3.5 and a small ε₂."]}, "run_times": {"this_property": ["r²SCAN single point with independent-particle optics (20 atoms, 128 k-points, 64-point k-mesh for the optics, 282 bands, k·p interpolation between the k-points): 7.0 min on 4 vCPUs (Intel Xeon)."]}}